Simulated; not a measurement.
{"formula": "Ti8FeRh3", "space_group": "P4/mmm", "property": "magnetocrystalline anisotropy and orbital moments", "method": {"name": "r²SCAN with spin–orbit coupling, in the projected form, by second variation, summed by tetrahedra", "program": "dft", "known_error": "On 20 ferromagnetic metals in our tests, given their measured structures and orders, it had the measured easy direction for 16 and the anisotropy constant within a factor of two for 10, but another order can reverse its sign. r²SCAN has no unique form for spins that can tilt. On 60 random magnets with small cells, in the DFT code but with smearing, older PAW data and coarser k-meshes, the spin–orbit part in its multicollinear form, which we trust less, differed from the projected form's by a median of 21%, and had the other sign for 6. In the projected form, second variation came within 10% of self-consistent runs for 56 of the 58 of those that had both."}, "notes": ["The anisotropy is for 0 K, and includes the dipolar energy. We haven't tested the orbital moments against measurements.", "An element's sites are numbered as they come in the structure.", "The remaining notes are on the crystal's structure and ground state.", "r²SCAN puts the magnetic metals Cr, Fe and Co too low in energy beside many of their compounds, so one that has been made can seem unstable, most of all where that element is among its competing phases."], "caution": "The crystal's structure or ground state is in some doubt; see the notes after the results.", "values": {"anisotropy_constant_MJ_per_m3": 0.07, "anisotropy_energy_meV_per_magnetic_atom": 0.079, "easy_axis": "c", "direction_is_clear_of_the_k_point_error": true, "orbital_moments_μB": {"spins along c": {"Ti3": -0.007, "Fe": 0.02}, "spins along a": {"Ti3": -0.007, "Fe": 0.019}}}, "structure": {"cell": {"a": 3.037, "c": 19.463}, "sites": [["Ti", "2g", 0, 0, 0.1658], ["Ti", "2g", 0, 0, 0.3286], ["Ti", "2h", 0.5, 0.5, 0.0739], ["Ti", "2h", 0.5, 0.5, 0.4183], ["Fe", "1a", 0, 0, 0], ["Rh", "1b", 0, 0, 0.5], ["Rh", "2h", 0.5, 0.5, 0.2471]], "relaxed_in": "r²SCAN", "starting_structure": "a calculated one, made by putting other elements into a structure from the Materials Project or the Crystallography Open Database and relaxing it with the learned potential PET-OMat"}, "ground_state": {"method": "r²SCAN", "program": "dft", "energy_above_hull_meV_per_atom": 21, "magnetic_order": "ferrimagnetic", "kind_of_order_is_decided_in_this_method": false}, "notes_on_the_results": {"notes": ["Spin–orbit coupling is added to the collinear state by second variation. In r²SCAN the spin moments within atomic spheres are Ti1 0.04, Ti3 −0.32, Fe 1.20 μB. The magnetic atoms are taken to be those of Fe.", "The easy axis is c. Spins at right angles to it, along a, cost 0.079 meV per magnetic atom more, so K = 0.070 MJ/m³, to within about 0.008 from the k-points and how they are summed.", "In meV per magnetic atom, the energy along a less that along c is made of +0.065 from spin–orbit coupling in second variation with smearing, +0.018 from removing the smearing and −0.004 from the dipolar fields between the atoms (without a sample's shape). Half the change in each element's spin–orbit energy is Ti +0.006, Fe +0.036, Rh +0.021. That splits what two elements cause together equally between them, and would add up to the first part if second order were exact.", "Orbital moments are means over a site's atoms, projected on orthogonalised (Löwdin) atomic orbitals, in second variation, and positive where parallel to the atom's spin.", "The dipolar part is summed over the spin density of the run without spin–orbit coupling. It leaves out each atom's field on itself, taking an atom to be all the points that lie nearest to it. With touching spheres as the atoms, it would be −0.003 meV per magnetic atom, in place of −0.004.", "In its projected form, r²SCAN sees the spin density only along the direction that is being tested, so a tilt of the spins away from that direction has no exchange field.", "The moments in this calculation differ from the ground state's by up to 0.31 μB, so it may be in another electronic state, with another anisotropy.", "The finest k-mesh has 1,936 points. The directions' energies are summed on it by tetrahedra, which have no smearing but converge more slowly with the k-mesh. The density, the spin and orbital moments and the elements' shares have a Gaussian smearing of 0.1 eV. The PAW data and the cutoff, of 561 eV, are the defaults of the DFT code.", "The remaining notes are on the crystal's structure and ground state.", "The magnetic order is undecided, since the lowest states are too close to rank with confidence. DFT often gives a metal weak moments that the real one lacks, so this one's may not be real."]}, "run_times": {"this_property": ["r²SCAN single point (12 atoms, 242 k-points, spin-polarised): 2.2 min on 4 vCPUs (Intel Xeon).", "NumPy and SciPy, dipolar sum over the spin density: 16 s on 4 vCPUs (Intel Xeon).", "r²SCAN single point with force-theorem magnetic anisotropy, continued from the converged state, 2 runs (12 atoms, 242 k-points, spin-polarised): 4.4 min and 13 min (1,936-point k-mesh for the non-self-consistent bands) on 4 vCPUs (Intel Xeon).", "Together these used 78 vCPU-minutes."]}}